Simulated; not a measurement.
{"formula": "Fr3NbTeS3", "space_group": "R3m", "property": "spin–orbit splittings at the band edges", "method": {"name": "r²SCAN with spin–orbit coupling", "program": "dft", "known_error": "In our tests on 11 semiconductors with no atom heavier than tellurium, r²SCAN's split-off energies were typically 5% under the measured ones (in Carrier and Wei, arXiv:cond-mat/0403409), while its gaps are usually too narrow, and its spin splittings have had only one test against measurement (Sakano et al., arXiv:1205.3005)."}, "notes": ["The bands, and so the gap, were made self-consistent with spin–orbit coupling, with no atom moved.", "Coordinates of k are in the reciprocal axes of the conventional cell.", "The remaining notes are on the crystal's structure and ground state.", "Nearly all the compounds of Fr from which the hull is built are copies of like elements' compounds, so a missing competing phase is likelier than usual.", "The gap in r²SCAN+rVV10 is typically 20 to 30% too narrow, by our tests.", "With spin–orbit coupling a gap in r²SCAN+rVV10 is usually too narrow, so it needn't be nearer the real one than the gap without."], "structure": {"cell": {"a": 11.124, "c": 8.878}, "sites": [["Fr", "9b", 0.1402, 0.8598, 0], ["Nb", "3a", 0, 0, 0.6139], ["Te", "3a", 0, 0, 0.3116], ["S", "9b", 0.2228, 0.7772, 0.3682]], "relaxed_in": "r²SCAN+rVV10", "starting_structure": "a guess, made by putting other elements into another crystal's structure, with its cell estimated from like compounds, by learned potentials and a fit to DFT's volumes"}, "values": {"r²SCAN_gap_without_the_coupling_eV": 2.45, "r²SCAN_gap_with_the_coupling_eV": 2.28, "valence_top_at": "near k = (0, 0, 0.28)", "conduction_bottom_at": "near k = (0.01, 0.98, 0.5)", "valence_spin_splitting_meV": 120, "valence_spin_splitting_coefficient_α_eV_Å": 0.41, "conduction_spin_splitting_meV": 2, "conduction_spin_splitting_coefficient_α_eV_Å": 0.07}, "ground_state": {"method": "r²SCAN+rVV10", "program": "dft", "energy_above_hull_meV_per_atom": 45, "magnetic_order": "none"}, "notes_on_the_results": {"notes": ["Without the coupling, the valence edge at Γ has three levels within 222 meV. With it, the second pair of levels there lies 161 meV lower than the first, and the third 317 meV lower. The closest fit to one threefold level has a split-off energy of 168 meV. That doesn't count as a value, since the fit misses one of the levels by 51 meV.", "Without the coupling, the conduction edge isn't a threefold level that lies clear of the other bands, so it gets no split-off energy.", "Spins at the valence edge: the band's two branches lie 122 meV apart. The edge lies 0.199 Å⁻¹ from Γ, where time reversal makes them meet, and 55 meV higher than the band there. Near Γ they part by 2αk, with a linear coefficient α of 0.41 eV Å along [0 0 1] and next to nothing across it. The two branches carry next to no spin.", "Spins at the conduction edge: the band's two branches lie 1.6 meV apart. The edge lies 0.012 Å⁻¹ from the zone-boundary point k = (0, 1, 0.5), where time reversal makes them meet, and under 1 meV lower than the band there. Near that point they part by 2αk, with a linear coefficient α of 0.07 eV Å across [0 0 1] and next to nothing along it. The two branches carry next to no spin."]}, "run_times": {"this_property": ["r²SCAN single point, 2 runs (8 atoms): 16 s (28 k-points) and 37 s (175 k-points) on 4 vCPUs (Intel Xeon).", "r²SCAN single point with band energies, 3 runs (8 atoms, 28 k-points): from 18 s (bands at 7 k-points) to 45 s (bands at 40 k-points) on 4 vCPUs (Intel Xeon), summing to 82 s.", "r²SCAN+SOC single point with band energies (8 atoms, 28 k-points, with a search for the band edges over many further k-points): 3.4 min on 16 vCPUs (Intel Xeon).", "Together these used 63 vCPU-minutes."]}}